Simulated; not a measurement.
{"formula": "Y5Cu4Ag", "space_group": "P4/mmm", "property": "Bader charges", "method": {"name": "r²SCAN, with Bader's analysis of the density", "program": "our DFT code", "known_error": "In our tests on over 100 crystals, our DFT code's and VASP's mean charges of an element differed by 0.01 e in the median, and by about 0.3 e at most, in perchlorates, where our DFT code's match a calculation with all the electrons."}, "notes": ["A Bader charge is not an oxidation state: in a salt it's usually smaller, and in an alloy it also counts how the atoms share the space.", "Our own script averages the atoms' charges, and gives any maximum of the density on a bond between two like atoms of a non-metal or metalloid to those atoms.", "Electrons between the atoms, as in an electride, count as an atom's unless the density has a maximum there."], "values": {"mean_charges_e": {"Y": 1.52, "Cu": -1.53, "Ag": -1.48}, "mean_basin_volumes_Å3": {"Y": 16.8, "Cu": 25.1, "Ag": 29.0}}, "structure": {"cell": {"a": 3.491, "c": 17.539}, "sites": [["Y", "1a", 0, 0, 0], ["Y", "2g", 0, 0, 0.196], ["Y", "2g", 0, 0, 0.3912], ["Cu", "2h", 0.5, 0.5, 0.0978], ["Cu", "2h", 0.5, 0.5, 0.2946], ["Ag", "1d", 0.5, 0.5, 0.5]], "relaxed_in": "r²SCAN", "starting_structure": "a calculated one from the Alexandria database"}, "ground_state": {"method": "r²SCAN", "program": "our DFT code", "energy_above_hull_meV_per_atom": 19, "magnetic_order": "none"}, "run_times": {"this_property": ["Our DFT code, r²SCAN single point with Bader charges (10 atoms, 392 k-points): 33 s on 4 vCPUs (AMD EPYC)."]}}